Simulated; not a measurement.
{"formula": "HfMn3", "space_group": "P3m1", "property": "Bader charges", "method": {"name": "r²SCAN, with Bader's analysis of the density", "program": "our DFT code", "known_error": "In our tests on over 100 crystals, our DFT code's and VASP's mean charges of an element differed by 0.01 e in the median, and by about 0.3 e at most, in perchlorates, where our DFT code's match a calculation with all the electrons."}, "notes": ["Sites are numbered by element in the order of the structure's list, and are given only where an element's atoms differ by 0.05 e or more.", "A range is over the atoms of one site, which the magnetic order or its distortion makes unlike.", "A Bader charge is not an oxidation state: in a salt it's usually smaller, and in an alloy it also counts how the atoms share the space.", "Our own script averages the atoms' charges, and gives any maximum of the density on a bond between two like atoms of a non-metal or metalloid to those atoms.", "Electrons between the atoms, as in an electride, count as an atom's unless the density has a maximum there.", "The values leave out spin–orbit coupling.", "The remaining notes are on the crystal's structure and ground state.", "r²SCAN can give a metal moments that are too large, or that the real one lacks, and can choose the wrong order.", "r²SCAN's large moments on Mn made several metals' volumes over 5% too large in our tests."], "caution": "The crystal's structure or ground state is in some doubt; see the notes after the results.", "values": {"mean_charges_e": {"Hf": 1.2, "Mn": -0.4}, "charges_of_unlike_sites_e": {"Mn1": 0.15, "Mn2": -0.53, "Mn3": -0.4, "Mn4": {"from": -0.53, "to": -0.44}, "Mn5": -0.44}, "mean_basin_volumes_Å3": {"Hf": 15.6, "Mn": 15.5}}, "structure": {"cell": {"a": 5.133, "c": 8.184}, "sites": [["Hf", "1a", 0, 0, 0], ["Hf", "1a", 0, 0, 0.3658], ["Hf", "1b", "1/3", "2/3", 0.5103], ["Mn", "1b", "1/3", "2/3", 0.8744], ["Mn", "1c", "2/3", "1/3", 0.436], ["Mn", "1c", "2/3", "1/3", 0.9343], ["Mn", "3d", 0.4955, 0.5045, 0.1866], ["Mn", "3d", 0.8382, 0.1618, 0.6871]], "relaxed_in": "r²SCAN", "starting_structure": "a calculated one, made by putting other elements into a structure from the Materials Project or the Crystallography Open Database and relaxing it with the learned potential PET-OMat"}, "ground_state": {"method": "r²SCAN", "program": "our DFT code", "energy_above_hull_meV_per_atom": 36, "magnetic_order": "antiferromagnetic"}, "notes_on_the_results": {"notes": ["The remaining notes are on the crystal's structure and ground state.", "In its magnetic order, a distortion strains the crystal by up to 1.2% and shifts atoms by up to 0.07 Å, which is averaged out in the structure that is given."]}, "run_times": {"this_property": ["Our DFT code, r²SCAN single point with Bader charges (24 atoms, 240 k-points, spin-polarised): 5.9 min on 16 vCPUs (AMD EPYC)."]}}